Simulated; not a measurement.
{"material": "P6₃/mmc V₂AlC(0001) on I4/mcm W₅Si₃(100)", "family": "joints between two conductors", "design": {"substrate": "W5Si3", "film": "V2AlC", "fit": 1}, "method": "One abrupt interface between two stoichiometric slabs in vacuum, at 0 K, with the film strained to the substrate. Each crystal was relaxed beforehand in r²SCAN+rVV10 in VASP. The learned potential PET-MAD ranked its faces and endings, and with D3 chose the arrangement, and but for a ferromagnet set the film's thinning and inner displacements and each slab's far face, which DFT holds as they are. r²SCAN+rVV10 in our DFT code (PAW, 480 eV, dipole correction) relaxed up to 6 Å on each side of the interface, and the same atoms of each slab alone, for up to three pairs of endings. The values are those of the pair with the highest work of separation less what its two cuts cost in the potential.", "check_against_measurements": {"summary": "The works were compared with published values for 30 pairs. The 6 pairs of solid elements, whose values rest on estimated surface energies, were 0.27 J/m² off (root mean square), but the 24 of a metal on a carbide, nitride or boride, mostly measured as liquid drops and then raised by 28% (the median by which the solid metals' calculated surface energies exceed their liquids' measured surface tensions), were 1.3 J/m² too high on average, and their differences hardly beat predicting none (1.15 against 1.26 J/m²). The work functions of 41 faces, nearly all of elements, were 0.31 eV off, and 0.11 eV too low on average. Works between other compounds, and the distance, are unchecked. About a fifth of the library was added after this comparison: most of its magnets, ordered alloys and semimetals, every crystal of over 24 atoms, and those with Pr, Nd or a noble gas.", "properties": {"work of separation": {"bar": "missed, with an error in a change of 1.18 J/m², against a bar of 0.45 and 1.44 for predicting no change", "least_change_taken_as_resolved": "1.45 J/m²"}, "contact potential": {"bar": "missed, with an error in a change of 0.41 eV, against a bar of 0.30 and 0.82 for predicting no change", "least_change_taken_as_resolved": "0.45 eV"}}}, "warnings": ["Nothing tests whether the two crystals would react, or whether this interface could be grown. Other faces, endings or oxygen contents can give very different values."], "substrate": {"formula": "W5Si3", "space_group": "I4/mcm", "lattice_lengths_A": [9.595, 9.595, 4.925], "face": "(100)", "cells_in_the_ending": 1, "outer_planes_before_relaxing": "W₂, Si₂ at 1.0 Å, W₂ at 1.9 Å, W₂Si₂ at 2.7 Å", "bare_work_function_eV": 4.41}, "film": {"formula": "V2AlC", "space_group": "P6_3/mmc", "lattice_lengths_A": [2.88, 2.88, 13.097], "face": "(0001)", "cells_in_the_ending": 1, "outer_planes_before_relaxing": "V, C at 1.1 Å, V at 2.3 Å", "bare_work_function_eV": 5.04}, "fit": "14 cells of V₂AlC(0001) on 2 of W₅Si₃(100), with [1-100] along [001], in 94.5 Å² and 208 atoms; the film is strained by −1.2% and −4.8% in the plane and +1.7% along its normal", "values": {"work_of_separation_J_per_m2": 3.94, "shortest_distance_across_A": 2.43, "contact_potential_eV": 0.63}, "standard_errors": {}, "definitions": {"work_of_separation_J_per_m2": "The energy to part the interface into two relaxed slabs, with the film still strained.", "shortest_distance_across_A": "The shortest distance between an atom of the substrate and one of the film.", "contact_potential_eV": "The film's work function less the substrate's, on the bare faces that join."}, "search": ["the learned potential PET-MAD, with D3's dispersion, relaxed 32 placings of 2 pairs of endings, and has a work of separation of 4.12 J/m² for this one", "W₅Si₃ ends, before relaxing and in one cell of its face, in W₂, Si₂ at 1.0 Å, W₂ at 1.9 Å, W₂Si₂ at 2.7 Å", "V₂AlC ends, before relaxing and in one cell of its face, in V, C at 1.1 Å, V at 2.3 Å"], "other_endings": [], "bonding": "shortest distance across 2.43 Å (V–W, the film's atom first); contacts within 1.17 times their covalent radii and 0.7 Å of both atoms' shortest: V–W 12.7 per nm² at 2.43–2.75 Å, V–Si 12.7 per nm² at 2.59–3.03 Å", "structure": {"cell_A": [[4.925, 0.0, 0.0], [0.0, 19.191, 0.0], [0.0, 0.0, 40.32]], "symbols": "W W Si Si W W W W Si Si W W Si Si W W W W Si Si W W W W Si Si W W Si Si W W W W Si Si W W W W Si Si W W Si Si W W W W Si Si W W W W Si Si W W Si Si W W W W Si Si W W W W Si Si W W Si Si W W W W Si Si W W W W Si Si W W Si Si W W Al V C V Al V C V Al V C V Al V C V Al V C V Al V C V Al V C V Al V C V Al V C V Al V C V Al V C V Al V C V Al V C V Al V C V Al V C V Al V C V Al V C V Al V C V Al V C V Al V C V Al V C V Al V C V Al V C V Al V C V Al V C V Al V C V Al V C V Al V C V", "substrate_atoms": 96, "positions_from_the_learned_potential_A": [[0.0, 4.18, 6.61], [2.47, 5.42, 6.61], [2.46, 2.99, 7.26], [0.01, 6.6, 7.25], [2.46, 7.38, 8.28], [0.0, 2.22, 8.28], [1.23, 4.8, 9.0], [3.7, 4.8, 9.0], [1.23, 0.0, 8.63], [3.69, 0.0, 8.63], [2.46, 2.12, 9.65], [0.0, 7.48, 9.64], [2.47, 6.44, 10.59], [0.0, 3.16, 10.59], [2.46, 8.93, 10.99], [4.92, 0.66, 11.0], [0.0, 5.54, 11.59], [2.46, 4.06, 11.59], [4.93, 7.99, 12.11], [2.46, 1.61, 12.11], [4.93, 2.65, 12.99], [2.46, 6.94, 12.99], [3.69, 0.0, 13.72], [1.23, 0.0, 13.72], [3.69, 4.8, 13.72], [1.23, 4.8, 13.72], [4.93, 6.94, 14.44], [2.46, 2.65, 14.44], [4.92, 1.61, 15.33], [2.46, 7.99, 15.33], [0.01, 4.06, 15.83], [2.47, 5.54, 15.83], [2.45, 0.66, 16.45], [4.91, 8.94, 16.45], [2.46, 3.14, 16.86], [4.92, 6.45, 16.86], [2.48, 7.48, 17.79], [0.02, 2.12, 17.79], [1.24, 4.81, 18.4], [3.7, 4.78, 18.41], [1.23, 0.0, 18.82], [3.7, 19.19, 18.73], [2.48, 2.12, 19.18], [0.01, 7.48, 19.18], [2.56, 6.73, 20.25], [0.1, 2.87, 20.25], [0.04, 5.46, 20.71], [2.51, 4.14, 20.71], [0.0, 13.77, 6.61], [2.47, 15.02, 6.61], [2.46, 12.59, 7.26], [0.01, 16.2, 7.25], [2.46, 16.98, 8.28], [0.0, 11.81, 8.28], [1.23, 14.39, 9.0], [3.7, 14.39, 9.0], [1.23, 9.6, 8.63], [3.69, 9.6, 8.63], [2.46, 11.72, 9.65], [0.0, 17.07, 9.64], [2.47, 16.03, 10.59], [0.0, 12.76, 10.59], [2.46, 18.53, 10.99], [4.92, 10.26, 11.0], [0.0, 15.13, 11.59], [2.46, 13.66, 11.59], [4.93, 17.58, 12.11], [2.46, 11.21, 12.11], [4.93, 12.25, 12.99], [2.46, 16.54, 12.99], [3.69, 9.6, 13.72], [1.23, 9.6, 13.72], [3.69, 14.39, 13.72], [1.23, 14.39, 13.72], [4.93, 16.54, 14.44], [2.46, 12.25, 14.44], [0.01, 11.2, 15.33], [2.47, 17.58, 15.33], [4.92, 13.65, 15.83], [2.46, 15.13, 15.83], [2.47, 10.25, 16.45], [0.01, 18.53, 16.45], [2.47, 12.73, 16.86], [0.0, 16.05, 16.86], [2.44, 17.08, 17.79], [4.91, 11.71, 17.79], [1.23, 14.38, 18.4], [3.69, 14.4, 18.4], [1.23, 9.6, 18.73], [3.69, 9.6, 18.83], [2.44, 11.71, 19.18], [4.91, 17.07, 19.17], [2.38, 16.32, 20.26], [4.84, 12.47, 20.26], [4.9, 15.05, 20.71], [2.43, 13.74, 20.71], [4.55, 17.8, 33.71], [3.71, 19.17, 31.5], [2.88, 17.8, 30.35], [4.52, 17.8, 29.19], [3.68, 19.17, 27.02], [4.51, 17.87, 24.75], [2.86, 17.81, 23.54], [3.67, 19.16, 22.4], [4.55, 1.35, 33.71], [3.71, 2.72, 31.5], [2.88, 1.35, 30.35], [4.52, 1.35, 29.19], [3.68, 2.72, 27.02], [4.49, 1.28, 24.75], [2.87, 1.34, 23.53], [3.75, 2.77, 22.51], [2.09, 19.17, 33.71], [1.25, 1.35, 31.5], [0.42, 19.17, 30.35], [2.06, 19.17, 29.19], [1.21, 1.35, 27.02], [2.0, 19.17, 24.68], [0.4, 19.18, 23.42], [1.24, 1.48, 22.36], [4.55, 4.09, 33.71], [3.71, 5.46, 31.5], [2.88, 4.09, 30.35], [4.52, 4.09, 29.19], [3.68, 5.46, 27.02], [4.53, 4.04, 24.94], [2.88, 4.06, 23.87], [3.69, 5.44, 22.79], [2.09, 2.72, 33.71], [1.25, 4.09, 31.5], [0.42, 2.72, 30.35], [2.06, 2.72, 29.19], [1.21, 4.09, 27.02], [2.06, 2.62, 24.86], [0.41, 2.68, 23.73], [1.22, 4.12, 22.78], [4.55, 6.84, 33.71], [3.71, 8.21, 31.5], [2.88, 6.84, 30.35], [4.52, 6.84, 29.19], [3.68, 8.21, 27.02], [4.53, 6.94, 24.86], [2.88, 6.88, 23.73], [3.7, 8.1, 22.36], [2.09, 5.47, 33.71], [1.25, 6.84, 31.5], [0.42, 5.47, 30.35], [2.06, 5.47, 29.19], [1.21, 6.84, 27.02], [2.07, 5.52, 24.94], [0.42, 5.5, 23.88], [1.29, 6.79, 22.52], [4.55, 9.58, 33.71], [3.71, 10.95, 31.5], [2.88, 9.58, 30.35], [4.52, 9.58, 29.19], [3.68, 10.95, 27.02], [4.47, 9.58, 24.68], [2.87, 9.58, 23.42], [3.67, 11.07, 22.36], [2.09, 8.21, 33.71], [1.25, 9.58, 31.5], [0.42, 8.21, 30.35], [2.06, 8.21, 29.19], [1.21, 9.58, 27.02], [2.03, 8.28, 24.75], [0.41, 8.22, 23.53], [1.22, 9.58, 22.41], [4.55, 12.32, 33.71], [3.71, 13.69, 31.5], [2.88, 12.32, 30.35], [4.52, 12.32, 29.19], [3.68, 13.69, 27.02], [4.56, 12.23, 24.86], [2.89, 12.3, 23.72], [3.8, 13.69, 22.75], [2.09, 10.95, 33.71], [1.25, 12.32, 31.5], [0.42, 10.95, 30.35], [2.06, 10.95, 29.19], [1.21, 12.32, 27.02], [2.06, 10.89, 24.75], [0.41, 10.93, 23.54], [1.24, 12.36, 22.49], [4.55, 15.06, 33.71], [3.71, 16.43, 31.5], [2.88, 15.06, 30.35], [4.52, 15.06, 29.19], [3.68, 16.43, 27.02], [4.56, 15.11, 24.93], [2.94, 15.07, 23.84], [3.69, 16.39, 22.5], [2.09, 13.69, 33.71], [1.25, 15.06, 31.5], [0.42, 13.69, 30.35], [2.06, 13.69, 29.19], [1.21, 15.06, 27.02], [2.1, 13.64, 24.93], [0.48, 13.68, 23.84], [1.33, 15.06, 22.76], [2.09, 16.43, 33.71], [1.25, 17.8, 31.5], [0.42, 16.43, 30.35], [2.06, 16.43, 29.19], [1.21, 17.8, 27.02], [2.1, 16.52, 24.87], [0.43, 16.45, 23.73], [1.2, 17.68, 22.37]], "relaxed_positions_A": [[0.0, 4.18, 6.61], [2.47, 5.42, 6.61], [2.46, 2.99, 7.26], [0.01, 6.6, 7.25], [2.46, 7.38, 8.28], [0.0, 2.22, 8.28], [1.23, 4.8, 9.0], [3.7, 4.8, 9.0], [1.23, 0.0, 8.63], [3.69, 0.0, 8.63], [2.46, 2.12, 9.65], [0.0, 7.48, 9.64], [2.47, 6.44, 10.59], [0.0, 3.16, 10.59], [2.46, 8.93, 10.99], [4.92, 0.66, 11.0], [0.0, 5.54, 11.59], [2.46, 4.06, 11.59], [4.93, 7.99, 12.11], [2.46, 1.61, 12.11], [4.93, 2.65, 12.99], [2.46, 6.94, 12.99], [3.69, 0.0, 13.72], [1.23, 0.0, 13.72], [3.69, 4.8, 13.72], [1.23, 4.8, 13.72], [4.93, 6.94, 14.44], [2.46, 2.65, 14.44], [4.93, 1.61, 15.32], [2.47, 7.99, 15.32], [0.01, 4.05, 15.84], [2.47, 5.55, 15.84], [2.46, 0.65, 16.42], [4.92, 8.94, 16.41], [2.47, 3.15, 16.87], [4.93, 6.45, 16.87], [2.47, 7.46, 17.79], [0.01, 2.14, 17.79], [1.24, 4.8, 18.41], [3.7, 4.79, 18.41], [1.23, -0.0, 18.8], [3.69, 19.19, 18.77], [2.46, 2.11, 19.17], [-0.0, 7.49, 19.18], [2.55, 6.71, 20.32], [0.09, 2.88, 20.32], [0.04, 5.47, 20.74], [2.5, 4.12, 20.74], [0.0, 13.77, 6.61], [2.47, 15.02, 6.61], [2.46, 12.59, 7.26], [0.01, 16.2, 7.25], [2.46, 16.98, 8.28], [0.0, 11.81, 8.28], [1.23, 14.39, 9.0], [3.7, 14.39, 9.0], [1.23, 9.6, 8.63], [3.69, 9.6, 8.63], [2.46, 11.72, 9.65], [0.0, 17.07, 9.64], [2.47, 16.03, 10.59], [0.0, 12.76, 10.59], [2.46, 18.53, 10.99], [4.92, 10.26, 11.0], [0.0, 15.13, 11.59], [2.46, 13.66, 11.59], [4.93, 17.58, 12.11], [2.46, 11.21, 12.11], [4.93, 12.25, 12.99], [2.46, 16.54, 12.99], [3.69, 9.6, 13.72], [1.23, 9.6, 13.72], [3.69, 14.39, 13.72], [1.23, 14.39, 13.72], [4.93, 16.54, 14.44], [2.46, 12.25, 14.44], [-0.0, 11.21, 15.33], [2.46, 17.58, 15.33], [4.92, 13.65, 15.84], [2.46, 15.14, 15.84], [2.46, 10.25, 16.42], [-0.0, 18.54, 16.42], [2.45, 12.74, 16.87], [-0.01, 16.05, 16.88], [2.45, 17.05, 17.79], [4.91, 11.73, 17.79], [1.22, 14.38, 18.42], [3.68, 14.4, 18.42], [1.23, 9.59, 18.77], [3.69, 9.59, 18.8], [2.45, 11.7, 19.2], [4.92, 17.08, 19.2], [2.39, 16.33, 20.34], [4.85, 12.45, 20.34], [4.9, 15.06, 20.74], [2.44, 13.72, 20.74], [4.55, 17.81, 33.78], [3.72, 19.18, 31.56], [2.89, 17.81, 30.42], [4.52, 17.81, 29.25], [3.68, 19.18, 27.08], [4.51, 17.86, 24.83], [2.87, 17.82, 23.63], [3.67, 19.16, 22.47], [4.55, 1.36, 33.78], [3.72, 2.73, 31.56], [2.89, 1.36, 30.42], [4.52, 1.36, 29.25], [3.68, 2.73, 27.08], [4.49, 1.3, 24.82], [2.87, 1.35, 23.61], [3.75, 2.78, 22.57], [2.09, 19.18, 33.78], [1.25, 1.36, 31.56], [0.42, 19.18, 30.42], [2.06, 19.18, 29.25], [1.22, 1.36, 27.08], [2.0, 19.18, 24.77], [0.41, 19.18, 23.48], [1.24, 1.47, 22.43], [4.55, 4.1, 33.78], [3.72, 5.47, 31.56], [2.89, 4.1, 30.42], [4.52, 4.1, 29.25], [3.68, 5.47, 27.08], [4.54, 4.06, 25.0], [2.89, 4.07, 23.91], [3.7, 5.45, 22.82], [2.09, 2.73, 33.78], [1.25, 4.1, 31.56], [0.42, 2.73, 30.42], [2.06, 2.73, 29.25], [1.22, 4.1, 27.08], [2.06, 2.65, 24.92], [0.42, 2.69, 23.79], [1.23, 4.12, 22.82], [4.55, 6.84, 33.78], [3.72, 8.21, 31.56], [2.89, 6.84, 30.42], [4.52, 6.84, 29.25], [3.68, 8.21, 27.08], [4.52, 6.93, 24.92], [2.88, 6.89, 23.8], [3.71, 8.1, 22.43], [2.09, 5.47, 33.78], [1.25, 6.84, 31.56], [0.42, 5.47, 30.42], [2.06, 5.47, 29.25], [1.22, 6.84, 27.08], [2.08, 5.51, 25.0], [0.42, 5.5, 23.92], [1.29, 6.79, 22.58], [4.55, 9.58, 33.78], [3.72, 10.95, 31.56], [2.89, 9.58, 30.42], [4.52, 9.58, 29.25], [3.68, 10.95, 27.08], [4.46, 9.59, 24.77], [2.87, 9.59, 23.48], [3.69, 11.1, 22.43], [2.09, 8.21, 33.78], [1.25, 9.58, 31.56], [0.42, 8.21, 30.42], [2.06, 8.21, 29.25], [1.22, 9.58, 27.08], [2.03, 8.28, 24.82], [0.41, 8.22, 23.61], [1.21, 9.6, 22.47], [4.55, 12.33, 33.78], [3.72, 13.7, 31.56], [2.89, 12.33, 30.42], [4.52, 12.33, 29.25], [3.68, 13.7, 27.08], [4.56, 12.26, 24.93], [2.91, 12.3, 23.79], [3.81, 13.71, 22.78], [2.09, 10.96, 33.78], [1.25, 12.33, 31.56], [0.42, 10.95, 30.42], [2.06, 10.96, 29.25], [1.22, 12.33, 27.08], [2.05, 10.9, 24.83], [0.4, 10.94, 23.63], [1.27, 12.35, 22.56], [4.55, 15.07, 33.78], [3.72, 16.44, 31.56], [2.89, 15.07, 30.42], [4.52, 15.07, 29.25], [3.68, 16.44, 27.08], [4.58, 15.1, 24.98], [2.96, 15.08, 23.89], [3.73, 16.41, 22.56], [2.09, 13.7, 33.78], [1.25, 15.07, 31.56], [0.42, 13.7, 30.42], [2.06, 13.7, 29.25], [1.22, 15.07, 27.08], [2.12, 13.66, 24.98], [0.5, 13.68, 23.89], [1.35, 15.06, 22.78], [2.09, 16.44, 33.78], [1.25, 17.81, 31.56], [0.42, 16.44, 30.42], [2.06, 16.44, 29.25], [1.22, 17.81, 27.08], [2.09, 16.51, 24.93], [0.44, 16.46, 23.79], [1.22, 17.66, 22.43]], "largest_force_eV_per_A": 0.041}, "run_times": ["structure search with the learned potential PET-MAD and D3 (208 atoms): 232 s on 16 vCPUs (AMD EPYC).", "r²SCAN+rVV10 relaxation of a slab in our DFT code, 3 runs (96 to 208 atoms): 203 to 1,465 s each on 16 vCPUs (AMD EPYC, Intel Xeon).", "r²SCAN+rVV10 single point of a slab in our DFT code (208 atoms): 381 s on 60 vCPUs (Intel Xeon).", "r²SCAN+rVV10 single point of a slab in our DFT code, 2 runs (96 to 112 atoms): 64 to 127 s each on 16 vCPUs (AMD EPYC)."]}